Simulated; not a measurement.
{"formula": "BaYCuSi3", "space_group": "Fmmm", "property": "optical response and colour of a metal", "method": {"name": "r²SCAN", "program": "dft", "known_error": "In our tests on 21 metals, its reflectance near 633 nm missed the measured one by 4 percentage points in the median, but by 19 to 28 in copper, TiN and AuAl₂, and in an earlier test by 38 in VN."}, "notes": ["The spectrum is that of independent particles, without local fields or spin–orbit coupling. The free electrons' damping isn't calculated, but taken as 0.1 eV. The transitions between bands are smeared by 0.1 eV, and their lifetimes, which would smooth peaks and dips, are left out.", "A reflectance is a flat surface's at normal incidence, and the colour is that of its mirror reflection in daylight. They and ε are means over polarisations. The film is free-standing and has that mean ε, and the sunlight is AM1.5G. The sphere is far smaller than the wavelength, and a value for a range is a mean over photon energy. The dip is the lowest clear local minimum from 390 to 750 nm, and its place is only rough.", "The lowest plasmon is taken as the first energy at which ε₁ rises through zero with an ε₂ under 2, or under 5 if that zero is sharp. The strongest peak of energy loss can lie far higher. Over 8 eV ε₁ often grazes zero, so the plasmon can be many eV wide, and another zero could have counted. Its energy hasn't been tested against measurement."], "structure": {"cell": {"a": 8.089, "b": 8.94, "c": 14.506}, "sites": [["Ba", "8f", 0.25, 0.25, 0.25], ["Y", "8h", 0, 0.237, 0], ["Cu", "8i", 0, 0, 0.337], ["Si", "8i", 0, 0, 0.1582], ["Si", "16n", 0.2418, 0, 0.4202]], "relaxed_in": "r²SCAN", "starting_structure": "a calculated one from the Open Quantum Materials Database"}, "values": {"unscreened_plasma_energy_of_free_electrons_eV": 2.87, "least_unscreened_plasma_energy_over_polarisations_eV": 2.19, "polarisation_of_plasmon_and_onset": "along a", "lowest_plasmon_eV": 12.46, "interband_onset_eV": null, "reflectance_percent": {"450 nm": 45, "550 nm": 43, "633 nm": 44, "650 nm": 45}, "permittivity_at_633_nm": {"ε1": 6.4, "ε2": 16}, "dip_in_reflectance": {"wavelength_nm": 580, "reflectance_percent": 42}, "interband_ε2": {"0.5 eV": 21, "0.75 eV": 12, "1 eV": 9.4, "1.25 eV": 16, "1.5 eV": 17, "2 eV": 15, "3 eV": 13, "5 eV": 8.8}, "colour_CIELAB": {"L*": 72, "a*": 0, "b*": -1, "C*": 2}, "sunlight_absorbed_by_an_opaque_piece_percent": 55, "daylight_through_a_10_nm_film_percent": 30, "width_of_hyperbolic_range_eV": 0.0, "absorption_of_a_small_sphere_in_water_um2_per_um3": {"400 to 700 nm": 13, "700 to 1350 nm": 5.1}, "mean_interband_ε2_from_800_to_2500_nm": 14}, "ground_state": {"method": "r²SCAN", "program": "dft", "energy_above_hull_meV_per_atom": 108, "magnetic_order": "none"}, "notes_on_the_results": {"notes": ["The free electrons' plasma energy is 2.87 eV (3.5 along a, 2.2 along b and 2.8 along c). The plasmon is given for light polarised along a, where the crystal conducts best. That polarisation's ε₁ first rises through zero at 0.87 eV, but with an ε₂ of 10 that is too damped to count as a plasmon. The lowest zero that is sharp, or has little loss, is the plasmon at 12.46 eV.", "Up to 8 eV, the mean ε₂ of the transitions between bands has a local peak of 18 at 1.4 eV. For light polarised along a, the ε₂ of the transitions between bands is already over 1 at 0.3 eV, the lowest energy that is looked at, so no onset is given. A clear window, in which it stays under 1 just above the plasmon, is looked for only where the plasmon lies under 5 eV.", "At 633 nm, by axis, ε is 4.1 + 19i along a, 4.7 + 9.0i along b and 11 + 19i along c. Depending on the polarisation, it reflects 50% along a, 34% along b and 47% along c, a contrast of 16 points.", "The absorption of a small sphere of it in water has no strong, clear peak between 0.5 and 5 eV, but rises to 58 μm² per μm³ by 5 eV. The sphere's plasmon needs ε₁ near −3.5 and a small ε₂.", "From 3.33 eV to 4.95 eV, ε₁ is negative for one polarisation and positive for another, and that is the widest of several such stretches. But to count as hyperbolic it has to be larger in size than ε₂ in both, and no such range is 0.05 eV wide. Within that stretch it comes nearest at 3.88 eV, where ε is −3.4 + 11i along a, 3.2 + 9.8i along b and −2.8 + 13i along c."]}, "run_times": {"this_property": ["r²SCAN single point with independent-particle optics (12 atoms, 243 k-points, 148 bands, k·p interpolation between the k-points): 3.0 min on 4 vCPUs (Intel Xeon)."]}}